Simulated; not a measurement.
{"formula": "NaSr2BiO", "space_group": "P4/mmm", "property": "refractive index and optical absorption", "method": {"name": "r²SCAN+rVV10 by independent particles, moved to HSE06's gap, without excitons, local fields, phonons or spin–orbit coupling", "program": "dft", "known_error": "In our test on PbTe, whose gap spin–orbit coupling nearly closes, this method falsely made it a solar cell of 28% efficiency."}, "notes": ["If p, d or f levels of Bi form a band edge, spin–orbit coupling mixes them, which can shrink the spread between polarisations.", "The onsets share the error of HSE06's gap. In our tests on 56 compounds of Tl, Pb or Bi, HSE06 without spin–orbit coupling missed the measured gap by 0.5 eV on average, and was usually too wide.", "The remaining notes are on the crystal's structure and ground state.", "The ground state's two gaps alone don't show whether spin–orbit coupling has inverted the bands.", "Without spin–orbit coupling, the gap in r²SCAN+rVV10 of a compound of Pb, Bi or Po can be far wider than the real one, as it is in PbTe and Bi₂Te₃.", "With spin–orbit coupling a gap in r²SCAN+rVV10 is usually too narrow, unless the bands are inverted, so it needn't be nearer the real one than the gap without."], "caution": "Some of these results are doubtful; see the notes after them.", "structure": {"cell": {"a": 5.087, "c": 4.819}, "sites": [["Na", "1a", 0, 0, 0], ["Sr", "2e", 0, 0.5, 0.5], ["Bi", "1c", 0.5, 0.5, 0], ["O", "1b", 0, 0, 0.5]], "relaxed_in": "r²SCAN+rVV10", "starting_structure": "a calculated one from the Alexandria database"}, "values": {"refractive_index_at_long_wavelengths": 2.77, "electronic_permittivity": 7.7, "refractive_index_at_589_nm": 3.06, "refractive_index_at_589_nm_by_polarisation": {"across c": 3.08, "along c": 3.02}, "birefringence_at_long_wavelengths": 0.233, "birefringence_at_589_nm": 0.061, "abbe_number": null, "onset_of_direct_absorption_at_1_per_μm_eV": 1.01, "onset_above_band_gap_eV": 0.12, "onset_of_direct_absorption_at_10_per_μm_eV": 2.14, "direct_absorption_at_589_nm_per_μm": 9.6, "efficiency_of_an_ideal_solar_cell_0.5_μm_thick_by_direct_absorption_percent": 26.5}, "ground_state": {"method": "r²SCAN+rVV10", "program": "dft", "energy_above_hull_meV_per_atom": 21, "magnetic_order": "none"}, "notes_on_the_results": {"notes": ["Spin–orbit coupling takes much of HSE06's gap, so this spectrum, which lacks it, may be far from the real one.", "Every transition is moved up by 0.21 eV, which makes the least direct gap 0.89 eV, as in HSE06. That is also its band gap.", "The transition across r²SCAN+rVV10's least direct gap, at Γ, is allowed: its Kane energy 2|p|²/m is 1.77 eV, as a mean over polarisations (0.00 across c and 5.3 along c).", "Some polarisation reaches 1 per μm at 0.92 eV, and at 1.26 eV all of them do, a spread of 0.35 eV. By axis, it is first reached at 1.26 eV across c and 0.92 eV along c.", "Up to 8 eV, the mean ε₂, smoothed by 0.1 eV, has a peak of 12 at 4.1 eV.", "Light of 589 nm lies above the direct gap, so the index there is the real part of a complex one, which we haven't tested and which can change fast with the wavelength. The mean index rises by 0.0732 from 656 to 486 nm, for an Abbe number of 28.1, which doesn't count, since the crystal absorbs at or near those wavelengths.", "Sunlight (AM1.5G) offers 52.1 mA/cm² above the band gap of 0.89 eV, of which a film 500 nm thick on a mirror, with no reflection at its front, absorbs 47.6. With only the radiative loss of a perfect absorber with that gap, a film's efficiency would be 26.5%.", "Spin–orbit coupling, which is left out, narrows the least direct gap by 0.49 eV, and may move the onsets by as much. The absorption at 589 nm could then be much stronger. A solar cell's efficiency could be far from this one.", "Spin–orbit coupling may invert these bands, which would make this spectrum's edge false."]}, "run_times": {"this_property": ["HSE06 single point (5 atoms, 128 k-points): 6 s on 16 vCPUs (Intel Xeon).", "r²SCAN+rVV10 single point with independent-particle optics (5 atoms, 250 k-points, 59 bands, k·p interpolation between the k-points): 30 s on 4 vCPUs (Intel Xeon).", "r²SCAN+rVV10 single point with independent-particle optics (5 atoms, 250 k-points, 1 k-point for the optics, 19 empty bands): 12 s on 4 vCPUs (Intel Xeon).", "Together these used 4.4 vCPU-minutes."]}}